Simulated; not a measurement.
{"formula": "ScPd2Zn9", "space_group": "R-3m", "property": "relaxed structure and formation energy", "method": {"name": "r²SCAN", "program": "dft", "known_error": "On alloys and other crystals with few anions or none in our tests, it missed measured formation enthalpies by 0.05 eV per atom and volumes by 1.5% on average. Its competing phases and elements may have used any of our builds. Put on one zero, their energies agreed within 0.13 meV per atom in nine of ten, but about one magnetic run in fifty ended in another state."}, "notes": ["A learned potential took the relaxation's first steps, and DFT finished it. No distortion of lower symmetry was looked for, except any that an order of spins or orbitals brings, so the crystal may be unstable against one.", "The hull is built from a list of measured and predicted phases of these elements, in the same method. Most of those were relaxed by a learned potential and then loosely by DFT, which in a few left the potential's cell as it was.", "In our tests the cohesive energies of 22 transition metals missed by 0.4 eV per atom on average, and a compound carries its elements' errors in proportion.", "The states at the Fermi level are averaged over about 0.1 eV.", "A label such as Zn1 counts that element's sites, in the structure's order.", "The formation energy is relative to hcp Sc (ferromagnetic in r²SCAN, unlike the real metal; the moments lower that metal by about 40 meV per Sc atom), fcc Pd (ferromagnetic in r²SCAN, unlike the real metal; the moments lower that metal by about 10 meV per Pd atom) and hcp Zn.", "Our list of phases has no other structure of this formula, so none was compared."], "values": {"formation_energy_eV_per_atom": -0.289, "energy_above_hull_meV_per_atom": 81, "cohesive_energy_eV_per_atom": 2.41, "band_gap_eV": 0.0, "states_at_fermi_level_per_eV_per_atom": 0.27, "unenhanced_sommerfeld_coefficient_mJ_per_K2_per_mol_of_atoms": 0.64, "density_g_per_cm3": 8.0, "volume_Å3_per_atom": 14.64, "magnetic_order": "none", "dimensions_of_bonding": 3, "is_polar": false, "nearest_neighbours_Å": {"Zn–Zn": 2.42, "Pd–Zn": 2.8, "Sc–Zn": 2.88}, "neighbours": {"Sc": "18 Zn (6 at 2.88 and 12 at 3.29 Å) and 2 Pd at 3.41 Å", "Pd": "12 Zn (6 at 2.80, 3 at 2.93 and 3 at 2.96 Å), 3 Pd at 3.17 Å and 1 Sc at 3.41 Å", "Zn1": "6 Zn at 2.42 Å and 6 Pd at 2.96 Å [icosahedron]", "Zn2": "9 Zn (3 at 2.57, 3 at 2.60 and 3 at 2.88 Å) and 3 Sc at 2.88 Å", "Zn3": "7 Zn at 2.42 to 2.60 Å, 3 Pd (2 at 2.80 and 1 at 2.93 Å) and 2 Sc at 3.29 Å [icosahedron]"}, "lowest_mixture_of_other_formulas": [{"formula": "PdZn3", "space_group": "I4/mmm", "share_of_atoms": 0.667, "formation_energy_eV_per_atom": -0.376, "structure_is_from": "the Materials Project"}, {"formula": "ScZn3", "space_group": "Pnma", "share_of_atoms": 0.333, "formation_energy_eV_per_atom": -0.359, "structure_is_by_analogy": true}], "energy_above_that_mixture_meV_per_atom": 81}, "structure": {"cell": {"a": 4.996, "c": 24.387}, "sites": [["Sc", "3a", 0, 0, 0], ["Pd", "6c", 0, 0, 0.1399], ["Zn", "3b", 0, 0, 0.5], ["Zn", "6c", 0, 0, 0.3336], ["Zn", "18h", 0.1632, 0.8368, 0.2453]], "relaxed_in": "r²SCAN", "before_relaxation": {"source": "a calculated one from the Alexandria database", "space_group": "R-3m", "cell": {"a": 5.042, "c": 24.935}, "sites": [["Sc", "3a", 0, 0, 0], ["Pd", "6c", 0, 0, 0.1386], ["Zn", "3b", 0, 0, 0.5], ["Zn", "6c", 0, 0, 0.3335], ["Zn", "18h", 0.1633, 0.8367, 0.2452]]}}, "notes_on_the_results": {"notes": ["No lower state came from starting with parallel or opposed spins."]}, "run_times": {"relaxation_and_ground_state": ["The learned potential PET-MAD, first guess at the structure, which DFT may not use (12 atoms): 12 s on 4 vCPUs (AMD EPYC).", "r²SCAN single point, 7 runs (12 atoms): from 7 s (196 k-points, light settings) to 19 s (196 k-points, spin-polarised, light settings) on 4 vCPUs, summing to 99 s.", "r²SCAN single point, 3 runs (24 atoms, spin-polarised, light settings): from 10 s (98 k-points) to 23 s (128 k-points) on 16 vCPUs, summing to 53 s.", "r²SCAN relaxation (12 atoms, 256 k-points, 5 steps): 8 s on 16 vCPUs (AMD EPYC).", "r²SCAN single point with band energies (12 atoms, 256 k-points, bands at 150 k-points): 8 s on 16 vCPUs (AMD EPYC).", "Together these used 26 vCPU-minutes."]}}